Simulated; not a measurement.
{"formula": "Y3ScO6", "space_group": "Cmc2_1", "property": "lattice thermal conductivity", "of": {"temperature_K": 600}, "method": {"name": "the phonons' Boltzmann equation with three-phonon, four-phonon and isotope scattering, and wave-like tunnelling between branches, on forces from r²SCAN", "program": "The DFT code, phono3py 4.13 and FourPhonon 1.3, with our own scripts for the force constants", "known_error": "In our test of r²SCAN near 300 K on 7 crystals with such strongly damped phonons, it was typically a factor of 1.4 from the measured value, and mostly too low."}, "notes": ["The crystal is taken as perfectly ordered, and any mixing of its elements on one kind of site, as in a solid solution, would usually lower the conductivity, and greatly if their masses differ widely.", "The conductivity is a mean over directions, for the perfect lattice as it is at 0 K, whether or not that survives to this temperature.", "The force constants were fitted to the forces in 70 randomly displaced supercells, with Born charges found by perturbation theory with r²SCAN.", "The strongest bonds set the cubic forces' share, which says little of a loosely held atom.", "The carriers' medians are weighted by the heat that each mode carries, and that of the free path needn't be the product of the other two. These medians follow whichever modes still carry the heat, so more scattering can raise them.", "Branches are counted from the lowest at each wavevector.", "The phonons' mesh has 350 wavevectors, and a listed mode's share of the heat is that of all its equivalent wavevectors together. The modes nearest Γ also stand for the longer waves that the mesh misses, so their shares, and those of the lowest frequencies, depend on the mesh.", "Tunnelling between branches is in the conductivity, and is left out of the shares of the heat and of the medians.", "The grains' walls are taken to scatter every phonon. The values by axis within one grain have the bulk crystal's tunnelling.", "An element's sites are numbered in the order in which the structure lists them.", "Wavevectors q are in the reciprocal axes of the conventional cell. After ≡ comes the shortest equivalent one.", "The remaining notes are on the crystal's structure and ground state.", "The gap in r²SCAN is typically 20 to 30% too narrow, by our tests."], "caution": "Some of these results are doubtful; see the notes after them.", "structure": {"cell": {"a": 8.909, "b": 10.938, "c": 5.533}, "sites": [["Y", "4a", 0, 0.1028, 0], ["Y", "8b", 0.1998, 0.3874, 0.053], ["Sc", "4a", 0, 0.3388, 0.57], ["O", "4a", 0, 0.2775, 0.2254], ["O", "4a", 0, 0.4825, 0.8346], ["O", "8b", 0.1557, 0.2477, 0.7494], ["O", "8b", 0.1608, 0.0147, 0.2743]], "relaxed_in": "r²SCAN", "starting_structure": "a calculated one from the Alexandria database"}, "values": {"conductivity_W_per_m_K": 2.6, "conductivity_by_axis_W_per_m_K": {"a": 2.4, "b": 2.3, "c": 3.1}, "isotopically_pure_conductivity_W_per_m_K": 2.6, "conductivity_in_100_nm_grains_W_per_m_K": 2.2, "conductivity_by_axis_within_one_100_nm_grain_W_per_m_K": {"a": 2.0, "b": 1.9, "c": 2.6}, "frequency_below_which_heat_is_carried_in_100_nm_grains_cm-1": {"50%": 74, "90%": 261}, "percent_of_heat_by_the_lowest_three_branches_in_100_nm_grains": 67, "lattice_thermal_diffusivity_mm2_per_s": 0.89, "isochoric_heat_capacity_MJ_per_m3_K": 2.89, "heat_carriers": {"median_free_path_nm": 17, "median_speed_km_per_s": 3.4, "median_lifetime_ps": 3.4, "percent_of_heat_capacity_that_carries_half_the_heat": 0.4}, "frequency_below_which_heat_is_carried_cm-1": {"50%": 68, "90%": 214}, "percent_of_heat_by_frequency_cm-1": {"0 to 50": 33, "50 to 100": 42, "100 to 150": 10, "150 to 200": 6, "200 to 250": 2, "250 to 300": 1, "300 to 350": 1, "350 to 400": 2, "over 400": 4}, "percent_of_heat_by_branch": {"1": 17, "2": 33, "3": 23, "4": 4, "5": 2, "6": 1, "7 to 60": 19}, "modes_that_carry_the_most_heat": [{"branch": 2, "at": "q = (0, 1/5, 1/7)", "equivalent_wavevectors": 4, "frequency_cm-1": 48, "speed_km_per_s": 4.8, "lifetime_ps": 13, "percent_of_heat": 5.0}, {"branch": 2, "at": "q = (1/5, 1/5, 0)", "equivalent_wavevectors": 4, "frequency_cm-1": 38, "speed_km_per_s": 3.9, "lifetime_ps": 20, "percent_of_heat": 4.4}, {"branch": 3, "at": "q = (0, 0, 1/7)", "equivalent_wavevectors": 2, "frequency_cm-1": 69, "speed_km_per_s": 7.7, "lifetime_ps": 7.0, "percent_of_heat": 4.4}, {"branch": 3, "at": "q = (0, 1/5, 0)", "equivalent_wavevectors": 2, "frequency_cm-1": 45, "speed_km_per_s": 7.3, "lifetime_ps": 12, "percent_of_heat": 4.3}, {"branch": 3, "at": "q = (1/5, 0, 0)", "equivalent_wavevectors": 2, "frequency_cm-1": 52, "speed_km_per_s": 6.7, "lifetime_ps": 8.3, "percent_of_heat": 3.4}, {"branch": 2, "at": "q = (1/5, 0, 1/7)", "equivalent_wavevectors": 4, "frequency_cm-1": 49, "speed_km_per_s": 4.2, "lifetime_ps": 11, "percent_of_heat": 3.1}, {"branch": 1, "at": "q = (1/5, 1/5, 1/7)", "equivalent_wavevectors": 8, "frequency_cm-1": 47, "speed_km_per_s": 3.5, "lifetime_ps": 8.4, "percent_of_heat": 2.9}, {"branch": 3, "at": "q = (0, 1/5, 1/7)", "equivalent_wavevectors": 4, "frequency_cm-1": 74, "speed_km_per_s": 7.0, "lifetime_ps": 3.3, "percent_of_heat": 2.6}], "heat_capacity_weighted_anharmonic_linewidth_percent_of_frequency": 4.9, "cubic_forces_at_classical_thermal_displacements_percent_of_harmonic": 21, "four_phonon_percent_of_heat_carrying_phonons_scattering": 13, "tunnelling_percent_of_conductivity": 29}, "ground_state": {"method": "r²SCAN", "program": "dft", "energy_above_hull_meV_per_atom": 66, "magnetic_order": "none"}, "notes_on_the_results": {"notes": ["The conductivity would be 12% higher without four-phonon scattering, and unchanged in the relaxation-time approximation.", "Our own correction for the longest sound waves, which phono3py's mesh samples poorly, gives 13% of the conductivity.", "Tunnelling isn't calculated again for the mean values without four-phonon scattering, with one isotope of each element and in grains, but is held at 0.74 W/(m K).", "By the fitted force constants, the lowest optical mode at Γ is 84 cm⁻¹, with 65% of its kinetic energy on Y (62% on Y2), 19% on O and 16% on Sc; and the lowest mode of the waves that double the cell, at the zone-boundary point q = (1, 0, 0) ≡ (0, 1, 0), is 58 cm⁻¹, with 68% of its kinetic energy on Y (68% on Y2) and 26% on O (13% on O2).", "At 600 K its phonons are strongly damped. Heat then also shifts their frequencies, which is left out, and can change the value by a third or more.", "A separate calculation of its harmonic spectrum, by frozen waves, found no imaginary mode at its own wavevectors.", "The remaining notes are on the crystal's structure and ground state.", "The crystal lies 66 meV per atom above another structure of this formula, one built by analogy with a form of Ho₃ScO₆, in space group R-3."]}, "run_times": {"this_property": ["Drawing of randomly displaced supercells: 3 s on 4 vCPUs (Intel Xeon).", "r²SCAN single point, 68 runs: from 8 s (60 atoms, 6 k-points) to 29 s (100 atoms, 2×2×2 k-mesh) on 16 vCPUs (AMD EPYC), summing to 17 min.", "r²SCAN single point, 6 runs (60 atoms, 4 k-points): 20 to 21 s each on 4 vCPUs (AMD EPYC), summing to 2.0 min.", "r²SCAN DFPT permittivity and Born charges with their ground state (20 atoms, 36 k-points, further k-points of its own for the field's response): 12 s on 16 vCPUs (AMD EPYC).", "phono3py and FourPhonon, phonon Boltzmann transport with three-phonon scattering and randomly sampled four-phonon processes, after a fit of force constants to given forces (20 atoms, 350 three-phonon q-points): 6.5 min on 16 vCPUs (AMD EPYC).", "Together these used 6.5 vCPU-hours."]}}